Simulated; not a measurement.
{"film": "Ir", "face": "Ir(211)", "precursor": "Ir(CH2CHCHCH2)Cp", "co_reactants": ["O2", "H2"], "abbreviations": {"CpH": "cyclopentadiene, C5H6", "Cp": "cyclopentadienyl, C5H5"}, "about": "A calculated cycle of thermal atomic layer deposition (ALD), in growth on one face of the film itself, so it says nothing of nucleation on another material. Its values are calculated, and use a measurement only where they say so. The precursor and the process may never have been tried, and volatility wasn't calculated. * marks an adsorbed species, (g) a gas and (s) a solid. Formulas show which atoms are joined, and no multiple bonds.", "caveat": "In rev-vdW-DF2's tests of this slab with Cl, CO and an adatom, a finer k-mesh than the energies' moved an energy of adsorption by up to 0.008 eV (0.4%), a wider cell (where the site was the same) by 0.009 eV (0.5%), and more held layers by 0.02 eV (1.2%), where the percentages are of those energies' mean size.", "series": ["Thermal ALD on Ir(211) with O2 and then H2, in which the metal's precursor changes", "Thermal ALD on Ir(211) from Ir(CH2CHCHCH2)Cp, in which the co-reactant changes", "Thermal ALD from Ir(CH2CHCHCH2)Cp and O2 and then H2, in which the film or its face changes"], "conditions": "Ir(CH2CHCHCH2)Cp at 10 Pa for 2 s, then O2 at 100 Pa for 10 s, then H2 at 100 Pa for 10 s, each followed by 5 s in vacuum.", "method": {"slab": "The slab was cut from the crystal at rev-vdW-DF2's lattice (a = 3.859 Å), and is 8.5 Å thick, with its lowest 50% of atoms held. It has (111) terraces three atoms wide, between (100) steps.", "dft": "Plane-wave PAW DFT in our DFT code. Each adsorbed fragment and each step was calculated alone on a slab about 11 to 14 Å wide. Learned potentials proposed poses and paths, and rev-vdW-DF2 gave the structures and the adsorbates' harmonic vibrations. r²SCAN+rVV10, optB88-vdW and RPBE are single points on those. optB88-vdW is close kin to rev-vdW-DF2, so their agreement shows little. RPBE has no dispersion, and can leave a molecule unbound on those structures, which acts as a false barrier to its landing, so its kinetics means little for bulky precursors.", "network": "The steps were listed by rule: the loss of each ligand, the scissions of small fragments, chosen transfers of H and of ligands, and the ways to volatile products. A step outside that list may be faster. A metal complex or silane that any of our cycles doses is taken only in the pose in which it lands, even where a step makes it on the face. Some have a form that is lower by 0.2 to about 2 eV, so such a step can be far too slow. A larger ligand breaks down only by the one or two routes that a rough search with the learned potential PET-MAD found easiest, and takes H in one order. That choice matters: for one Ru precursor, adding other cycles' carbon fragments cut the growth 7 to 600 times, and the precursor's own deposition thousands of times.", "rates": "Harmonic transition-state theory, on the adsorbates' own modes less a saddle's lowest, with those under 50 cm⁻¹ raised to that, and ideal gases with their full entropy. There's no tunnelling, and equivalent paths count once. Diffusion and a molecule's landing in its adsorbed state are assumed to have no barrier. An atom joins or leaves a solid, with no barrier, as a bare adatom. On a flat face a lone one usually lies well above the solid, so the last ligand may leave more easily at a real step or island. A metal atom can also do so with one of the face's O, as at a kink, and in a further run with one halogen. Either can give etching, which may or may not be real. Where DFT's layers of a compound film's own elements, or of Al or Zn, gather into islands, atoms also pass straight between those and the solids, which can speed etching as well as growth, though a step's values are a lone adatom's. Other atoms first have to leave theirs.", "simulation": "Our own mean-field rate equations, with 15 sites a nm² and nothing fitted to measurements, ran from the clean face for up to 100 cycles. Residues can go on building up for thousands, so even a growth that isn't marked as still changing may later fall, or stop. By-products never return, one with a metal, Si or B but no C or H leaves no faster than its vapour pressure in that functional allows (where it isn't also a reactant, and the calculated solids and 100 Pa of O2 can make it up; RPBE's is often many powers of ten above the others', and can give false etching), and the face keeps its structure. In a cycle, residues stay on top and block the face, and a solid that their chemical potentials favour is only noted. The precursor was also run by itself, on the steps that all its cycles on this face share, and once more with its metal's carbides, nitrides, oxides and phosphides free to grow and one atomic layer of the film within reach. Any carbon of its own can also become graphite, with no barrier, in a third such run, and in no other. In those three its own O, and its N except on a nitride, are crowded as its other fragments are. No other solid has a surface of its own, so the model can miss the growth of an oxide that ends a real window. The cycles ended sooner only where they repeated exactly, or were very slow to integrate. Any others are marked as still changing if their deposit varied by over 5% plus 0.005 atoms a nm² in the last 30, unless they swing. A swing's mean can depend on the time steps. Bare foreign adatoms that are under 1e-20 a site name no solid, unless the face also holds islands of them, or bare carbon chains.", "crowding": "A fragment's binding weakens as in DFT's layers of it, or of one with the same two or more atoms other than H, and steeply beyond the densest, which a small cell can make too sharp for a large ligand. Any other, and NH3, is raised by the layer's spreading pressure times its van der Waals footprint, and if it's volatile by at most its binding. Any attraction in DFT's layers is left out, unless single atoms gather into islands. A gas with a calculated vapour pressure counts as volatile above 1e-4 Pa, a sharp switch that can itself start or stop the growth. Only this cycle's own layers lend their curves, so another cycle on this face may crowd the same fragment differently. A molecule that may lie on top of the layer takes almost no room, so one that evaporates slowly can pile up past a layer. A metal complex's saddle is raised as its reactants are, and any other by the mean of its two sides. There are no hydrogen bonds between unlike species, so NH3 and H2O are hindered too much. In 5678 of our rev-vdW-DF2 calculations of a fragment or a saddle in a layer of another, made after this rule was chosen, the mean rise was 0.52 eV, and 0.80 eV by this rule, whose mean error was 0.50 eV (77% of the rises' mean size). 40% of those layers were of O, CO, Cl or F, and 75% on pure metals. A full layer can jam, since a step's products need their whole size in it, which can give a false lack of growth. Growth can be very sensitive to those sizes: making one residue 7% smaller cut one cycle's a hundredfold, and giving fragments that differ only in H their own sizes, in place of one, moved some onsets by over 200 K, in several functionals alike. The model also assumes that H crowds only H, that bare metal atoms crowd only each other, that a co-reactant's own O, N, halogen, Si, B, Al or Zn species crowd only each other (but for O beside a halide or oxide precursor), and that all the rest crowd each other. In DFT's layers those groups do crowd each other. The assumption stands in for a real layer's defects and for reactions on top of it, so the groups' amounts can add up to more than a real face holds. One further run has a single group. Where a layer was calculated in two cells, and its lone fragment binds more strongly in the wider one than in the narrower, that gain is left out, as is any smaller repulsion."}, "checks_against_measurements": ["This model missed our pass mark against published processes (70% of each outcome right, and temperatures within 50 K, better than guessing their median and 75% in order). So did an earlier version, whose cases guided its changes. It ran at its own doses, on flat faces, and is fitted to no case, but wasn't built blind to any. Growth counted, self-limited or not, at any temperature that the paper tried, unless one foreign solid stayed favoured. The figures are rev-vdW-DF2's. Its new cases are too few for a pass. Of 6 processes that grew the metal, it grew it in 3, but all of those are just old cases with one more dose. In 6 that grew an oxide or a nitride, it grew no metal, but nothing else either. For 7 precursors, its temperatures of decomposition were a mean 219 K from the published ones (42% of the absolute temperature; +162 K with its sign), or 120 K (23%; +40 K) if their carbon can become graphite, against 85 K for guessing their median. Many of the published ones are only upper bounds, and one is disputed. On the old cases, which are no test of the changes, it grew the metal in 19 of the 24 that did (RPBE in 4, and rev-vdW-DF2 in 2 if every adsorbate crowds every other), and wrongly in 3 of the 11 that didn't. It was off by 78 K (16%; +58 K) in 18 lowest reported temperatures of growth, against 47 K for guessing, and by 267 K (50%; +255 K) in 8 of decomposition, or 126 K (24%; +37 K) with graphite, against 86 K. Temperatures outside 50 to 650 °C count as those ends, and without graphite 9 of the 15 precursors didn't decompose below 650 °C. Most of the processes that grew the metal burn the ligands of Ru, Rh or Ir, and none confirms the model's growth from a chloride, or of a silicide or an aluminide.", "Against the tabulated enthalpies of 26 whole reactions of 12 precursors (halides, carbonyls and RuO₄), for each molecule of precursor, the mean absolute error was 1.57 eV (47% of the mean size) in rev-vdW-DF2, 1.59 (47%) in r²SCAN+rVV10, 1.94 (57%) in optB88-vdW and 1.76 (52%) in RPBE. Every one was too far uphill in every method, so the methods' spread doesn't show this error. VASP repeated three of them in all but RPBE, and was a further 0.05 to 0.36 eV uphill (2% to 13% of the error). In rev-vdW-DF2, 93 differences between them of over 0.3 eV (5.1 on average) were 15% off, and 95% had the right sign. So rev-vdW-DF2 missed our pass mark (0.5 eV and 15%). For 3 that burn two precursors' ligands, the mean absolute error was 5.53 eV (8.9% of the mean size) in rev-vdW-DF2, 4.46 (7.1%) in r²SCAN+rVV10, 5.67 (9.1%) in optB88-vdW and 4.88 (7.8%) in RPBE. So rev-vdW-DF2 missed our pass mark (the same).", "Against 15 barriers of small molecules on Ru, Rh, Ir and NiAl, derived from measurements (three are those of functionals that match molecular beams, one of them RPBE), the mean absolute error was 0.41 eV (46% of the mean size) in rev-vdW-DF2, 0.50 (55%) in r²SCAN+rVV10, 0.35 (39%) in optB88-vdW and 0.16 (18%) in RPBE. On average rev-vdW-DF2 put the 7 from the gas 0.56 eV (77%) too low, the 5 splittings on the surface 0.29 eV (31%) too low and the 3 recombinations 0.28 eV (22%) too high. In rev-vdW-DF2, 29 differences between them of over 0.2 eV (0.87 on average) were 58% off, and 86% had the right sign. So rev-vdW-DF2 missed our pass mark (0.2 eV and 25%, with differences under 50% off and 85% right in sign). RPBE met it. Trends between faces are barely tested. No measured case had a halogen, a precursor or a large ligand, or was on Mo or a silicide.", "Against 9 binding energies of H, O and small molecules on Ru, Rh and Ir, derived from measurements, the mean absolute error was 0.33 eV (29% of the mean size) in rev-vdW-DF2, 0.49 (43%) in r²SCAN+rVV10, 0.33 (29%) in optB88-vdW and 0.29 (25%) in RPBE. In rev-vdW-DF2, all of them were too strong. RPBE's error is mostly that of NH₃ and two alkanes, which it binds too weakly or not at all. In rev-vdW-DF2, 7 differences between them of over 0.2 eV (0.61 on average) were 25% off, and 100% had the right sign. So rev-vdW-DF2 missed our pass mark (0.2 eV and 25%, with differences under 50% off and 85% right in sign). Trends between faces are barely tested. No measured case had a halogen, a precursor or a large ligand, or was on Mo or a compound."], "this_network": {"fragments": 99, "steps": {"with a saddle": 176, "with no saddle on their lowest proposed path": 3, "with an estimated top": 2}, "layers": 13}, "how_steps_are_given": "Each functional's list is the reaction energy and the barrier (electronic, in eV), and log10 of the rate constant per second at 200, 300 and 400 °C. All are for the bare face, and count from reactants that lie apart, so crowding changes them. A rate is the constant times each reactant's coverage, and a landing's is for one site at its dose's pressure. The bonds and the prefactor are rev-vdW-DF2's, and the prefactor goes with the electronic barrier at 300 °C. The lists of fastest steps rank only scissions, chosen transfers and desorption, and not additions or most other reverse steps, which may be faster.", "cycle": {"simulation": "rev-vdW-DF2's at 300 °C", "outcome": "self-limited growth", "its last cycle's balance for each Ir atom, to two figures, without traces but with side reactions, which an endless supply of gas can make huge": "Ir(CH2CHCHCH2)Cp(g) + 0.51 H2(g) + 1.8 O2(g) → Ir(s) + 0.75 CpH(g) + 0.73 CH2CHCHCH2(g) + 0.26 CH2CHCCH(g) + 1.3 CO2(g) + 1.1 H2O(g)", "doubt": "For its gases to leave at 300 °C, the model's crowding has to weaken their binding: CpH's by at least 1.1 eV, CH2CHCHCH2's by at least 1.2 eV and CH2CHCCH's by at least 1.9 eV. On a real face they may stay, or react in another way.", "route": "One closed route along that cycle's net flows, for one unit of Ir. Others run beside it, so its net reaction needn't be the balance. On balance this route takes up no O2.", "net": {"reaction": "Ir(CH2CHCHCH2)Cp(g) + 1/2 H2(g) → Ir(s) + CpH(g) + CH2CHCHCH2(g)", "electronic energy, and free energy at 200, 300 and 400 °C with each gas at 1 bar, in eV": {"rev-vdW-DF2": [-0.63, -1.19, -1.31, -1.43], "r²SCAN+rVV10": [-0.54, -1.09, -1.21, -1.33], "optB88-vdW": [-0.72, -1.28, -1.4, -1.52], "RPBE": [-0.65, -1.2, -1.32, -1.44]}, "agreement": "The functionals agree on the sign at 300 °C, where they differ by up to 0.19 eV, or 15% of its mean size.", "by_other_methods": {"about": "Enthalpy at 298 K, partly from measurement. The gases and the solid's free atoms are in each method, in Gaussians, with rev-vdW-DF2's vibrations. The atoms condense by their elements' measured enthalpies of sublimation (CRC Handbook, 2000), and a compound forms from its elements in rev-vdW-DF2. It has no spin–orbit coupling, whose lowering of a heavy atom would put deposition further downhill. No rate or simulation uses it. Against the tabulated enthalpies of 12 reductions of gaseous halides and oxides by H₂, the mean absolute error was 0.46 eV (20% of the mean size) in ωB97M-V, 0.55 (23%) in ωB97M(2) and 0.35 (15%) in CCSD(T). So ωB97M-V missed our pass mark (0.5 eV and 15%). On the 26 reactions by which the slabs' methods were checked, the mean absolute error was 0.72 eV (21% of the mean size) in ωB97M-V, 0.85 (25%) in ωB97M(2) and 0.32 (9.4%) in CCSD(T). On the 3 that burn ligands, the mean absolute error was 1.68 eV (2.7% of the mean size) in ωB97M-V, 1.68 (2.7%) in ωB97M(2) and 0.32 (2.1%) in CCSD(T) (on the 1 that gave a value). No scored case had Rh or Ir.", "enthalpy_at_25_°C_eV": {"CCSD(T)": -0.05, "ωB97M-V": -0.26, "ωB97M(2)": 0.57}}}, "doses": [{"dose": "Ir(CH2CHCHCH2)Cp", "sum": "Ir(CH2CHCHCH2)Cp(g) + H* → Ir(s) + CpH(g) + CH2CHCHCH2(g)", "steps": [{"step": "Ir(CH2CHCHCH2)Cp(g) → Ir(CH2CHCHCH2)(Cp)*", "rev-vdW-DF2": [-4.46, 0.0, 3.7, 3.6, 3.6], "r²SCAN+rVV10": [-5.11, 0.0, 3.7, 3.6, 3.6], "optB88-vdW": [-4.29, 0.0, 3.7, 3.6, 3.6], "RPBE": [-1.84, 0.0, 3.7, 3.6, 3.6]}, {"step": "Ir(CH2CHCHCH2)(Cp)* → Ir(Cp)* + CH2CHCHCH2*", "rev-vdW-DF2": [-1.85, 0.16, 11.8, 12.1, 12.3], "r²SCAN+rVV10": [-1.88, 0.16, 11.9, 12.1, 12.3], "optB88-vdW": [-1.89, 0.17, 11.8, 12.0, 12.2], "RPBE": [-2.25, 0.14, 12.1, 12.3, 12.4], "bonds_at_the_saddle": "Ir–C 2.67 Å", "log10_prefactor": 13.5}, {"step": "Ir(Cp)* → Ir* + (Cp)*", "note": "Its lowest proposed path only rose, with no saddle, so the barrier is a lower bound for that path.", "rev-vdW-DF2": [-0.03, 0.61, 6.9, 8.0, 8.7], "r²SCAN+rVV10": [-0.06, 0.65, 6.4, 7.6, 8.4], "optB88-vdW": [-0.01, 0.54, 7.6, 8.5, 9.2], "RPBE": [0.07, 0.66, 6.3, 7.5, 8.3], "log10_prefactor": 13.3}, {"step": "(Cp)* + H* → CpH*", "rev-vdW-DF2": [0.3, 1.01, 2.0, 3.9, 5.3], "r²SCAN+rVV10": [0.38, 1.07, 1.4, 3.4, 4.8], "optB88-vdW": [0.21, 1.03, 1.8, 3.7, 5.1], "RPBE": [0.13, 1.02, 1.8, 3.8, 5.1], "bonds_at_the_saddle": "C–H 1.46 Å", "log10_prefactor": 12.8}, {"step": "CpH* → CpH(g)", "rev-vdW-DF2": [3.32, 3.32, -16.3, -10.3, -6.2], "r²SCAN+rVV10": [3.75, 3.75, -21.0, -14.2, -9.4], "optB88-vdW": [3.2, 3.2, -15.1, -9.3, -5.3], "RPBE": [2.1, 2.1, -3.4, 0.4, 3.0], "log10_prefactor": 18.9}, {"step": "CH2CHCHCH2* → CH2CHCHCH2(g)", "rev-vdW-DF2": [3.38, 3.38, -17.4, -11.2, -6.9], "r²SCAN+rVV10": [3.8, 3.8, -21.8, -14.9, -10.0], "optB88-vdW": [3.26, 3.26, -16.0, -10.1, -5.9], "RPBE": [2.25, 2.25, -5.4, -1.3, 1.6], "log10_prefactor": 18.5}, {"step": "Ir* → Ir(s)", "reaction_energy_eV": {"rev-vdW-DF2": -0.52, "r²SCAN+rVV10": -0.51, "optB88-vdW": -0.49, "RPBE": -0.47}}]}, {"dose": "H2", "sum": "1/2 H2(g) → H*", "steps": [{"step": "H2(g) → H2*", "times": "1/2", "rev-vdW-DF2": [-0.06, 0.0, 5.8, 5.7, 5.7], "r²SCAN+rVV10": [-0.07, 0.0, 5.8, 5.7, 5.7], "optB88-vdW": [-0.07, 0.0, 5.8, 5.7, 5.7], "RPBE": [0.02, 0.02, 5.8, 5.7, 5.7]}, {"step": "H2* → 2 H*, with no saddle by assumption", "times": "1/2", "note": "Many starts of H2* fell apart as they relaxed on the learned potential PET-MAD, so the simulation lets it split and rejoin with no saddle, beside any path that has one. DFT didn't test that.", "reaction_energy_eV": {"rev-vdW-DF2": -1.48, "r²SCAN+rVV10": -1.76, "optB88-vdW": -1.35, "RPBE": -1.31}}]}]}, "competing_reactions": {"fastest_steps_of_each_reactant_and_ligand": {"Ir(CH2CHCHCH2)(Cp)*": [{"step": "Ir(CH2CHCHCH2)(Cp)* → Ir(CH2CHCHCH2)* + (Cp)*", "note": "Its top is the highest of several saddles.", "rev-vdW-DF2": [-1.84, 0.04, 12.3, 12.4, 12.5], "r²SCAN+rVV10": [-1.92, 0.05, 12.3, 12.4, 12.4], "optB88-vdW": [-1.84, 0.02, 12.6, 12.6, 12.6], "RPBE": [-2.14, 0.05, 12.2, 12.3, 12.4], "bonds_at_the_saddle": "Ir–C 2.22 Å", "log10_prefactor": 12.8}, {"step": "Ir(CH2CHCHCH2)(Cp)* → Ir(Cp)* + CH2CHCHCH2*", "values": "as above"}, {"step": "Ir(CH2CHCHCH2)(Cp)* → Ir(CH2CHCCH2)(Cp)* + H*", "note": "Its top is the highest of several saddles.", "rev-vdW-DF2": [-1.29, 0.28, 11.7, 12.0, 12.3], "r²SCAN+rVV10": [-1.39, 0.33, 11.2, 11.7, 12.0], "optB88-vdW": [-1.24, 0.25, 12.1, 12.4, 12.6], "RPBE": [-1.4, 0.28, 11.7, 12.1, 12.4], "bonds_at_the_saddle": "C–H 1.46 Å", "log10_prefactor": 14.6}, {"step": "Ir(CH2CHCHCH2)(Cp)* → Ir(CH2CHCHCH2)Cp(g)", "rev-vdW-DF2": [4.46, 4.46, -28.8, -20.4, -14.6], "r²SCAN+rVV10": [5.11, 5.11, -35.6, -26.1, -19.5], "optB88-vdW": [4.29, 4.29, -27.0, -18.9, -13.4], "RPBE": [1.84, 1.84, -0.8, 2.6, 5.0], "log10_prefactor": 18.8}], "O2*": [{"step": "O2* → 2 O*", "rev-vdW-DF2": [-2.69, 0.01, 13.0, 13.0, 13.0], "r²SCAN+rVV10": [-2.9, 0.04, 12.7, 12.8, 12.8], "optB88-vdW": [-2.71, 0.0, 13.0, 13.1, 13.1], "RPBE": [-2.59, 0.0, 13.0, 13.1, 13.1], "bonds_at_the_saddle": "O–O 1.54 Å", "log10_prefactor": 13.1}, {"step": "O2* → O2(g)", "rev-vdW-DF2": [2.56, 2.56, -10.3, -5.6, -2.4], "r²SCAN+rVV10": [2.52, 2.52, -9.8, -5.3, -2.1], "optB88-vdW": [2.58, 2.58, -10.4, -5.7, -2.5], "RPBE": [1.97, 1.97, -4.0, -0.4, 2.0], "log10_prefactor": 16.9}], "H2*": [{"step": "H2* → H2(g)", "rev-vdW-DF2": [0.06, 0.06, 11.6, 11.6, 11.5], "r²SCAN+rVV10": [0.07, 0.07, 11.5, 11.5, 11.4], "optB88-vdW": [0.07, 0.07, 11.4, 11.4, 11.4], "RPBE": [-0.02, 0.0, 12.4, 12.2, 12.1], "log10_prefactor": 12.1}, {"step": "H2* → 2 H*", "rev-vdW-DF2": [-1.48, 0.1, 10.3, 10.5, 10.6], "r²SCAN+rVV10": [-1.76, 0.04, 11.0, 11.0, 11.1], "optB88-vdW": [-1.35, 0.12, 10.1, 10.3, 10.5], "RPBE": [-1.31, 0.23, 9.0, 9.4, 9.6], "bonds_at_the_saddle": "H–H 0.77 Å", "log10_prefactor": 11.4}], "CH2CHCHCH2*": [{"step": "CH2CHCHCH2* → CH2CHCCH2* + H*", "rev-vdW-DF2": [0.2, 0.84, 4.8, 6.2, 7.2], "r²SCAN+rVV10": [0.1, 0.78, 5.4, 6.7, 7.6], "optB88-vdW": [0.28, 0.93, 3.8, 5.4, 6.5], "RPBE": [0.36, 1.0, 3.1, 4.8, 6.0], "bonds_at_the_saddle": "C–H 1.46 Å", "log10_prefactor": 13.5}, {"step": "CH2CHCHCH2* + O* → CH2CHCCH2* + OH*", "rev-vdW-DF2": [0.49, 2.16, -9.3, -5.4, -2.7], "r²SCAN+rVV10": [0.42, 2.24, -10.2, -6.2, -3.3], "optB88-vdW": [0.54, 2.19, -9.7, -5.7, -2.9], "RPBE": [0.63, 2.19, -9.7, -5.8, -3.0], "bonds_at_the_saddle": "C–H 1.68 Å, H–O 1.06 Å", "log10_prefactor": 13.5}, {"step": "CH2CHCHCH2* → CH2CHCHCH2(g)", "values": "as above"}], "(Cp)*": [{"step": "(Cp)* → cyclo[CCHCHCHCH]* + H*", "rev-vdW-DF2": [0.11, 1.16, 2.7, 4.6, 6.0], "r²SCAN+rVV10": [-0.1, 1.06, 3.8, 5.5, 6.7], "optB88-vdW": [0.25, 1.3, 1.2, 3.4, 4.9], "RPBE": [0.51, 1.56, -1.6, 1.1, 3.0], "bonds_at_the_saddle": "C–H 1.48 Å", "log10_prefactor": 14.8}, {"step": "(Cp)* + O* → cyclo[CCHCHCHCH]* + OH*", "rev-vdW-DF2": [0.4, 1.74, -3.6, -0.6, 1.5], "r²SCAN+rVV10": [0.22, 1.81, -4.3, -1.2, 1.0], "optB88-vdW": [0.52, 1.84, -4.6, -1.5, 0.8], "RPBE": [0.79, 2.19, -8.3, -4.6, -1.9], "bonds_at_the_saddle": "C–H 1.46 Å, H–O 1.30 Å", "log10_prefactor": 14.7}]}, "the_precursor_alone": {"about": "One dose and purge of the precursor on the clean face at 400 °C, in rev-vdW-DF2's simulation.", "gases_given_off_less_taken_up_per_nm2": {"H2(g)": 6.6, "Ir(CH2CHCHCH2)Cp(g)": -6.5, "CH2CHCHCH2(g)": 3.9, "CpH(g)": 3.1, "CH2CHCCH(g)": 2.4, "C2H2(g)": 0.042}, "left_on_each_nm2": {"CCHCHCC*": 3.1, "CCHC*": 0.9}, "doubt": "For its gases to leave at 400 °C, the model's crowding has to weaken their binding: CH2CHCCH's by at least 1.4 eV. On a real face they may stay, or react in another way.", "one_of_its_routes": "Ir(CH2CHCHCH2)Cp(g) → Ir(s) + 3/4 CpH(g) + CH2CHCHCH2(g) + 1/4 CCHCHCC*", "steps": [{"step": "Ir(CH2CHCHCH2)Cp(g) → Ir(CH2CHCHCH2)(Cp)*", "values": "as above"}, {"step": "Ir(CH2CHCHCH2)(Cp)* → Ir(Cp)* + CH2CHCHCH2*", "values": "as above"}, {"step": "Ir(Cp)* → Ir* + (Cp)*", "values": "as above"}, {"step": "(Cp)* → cyclo[CCHCHCHCH]* + H*", "times": "1/4", "values": "as above"}, {"step": "cyclo[CCHCHCHCH]* → CHCHCHCHC*", "times": "1/4", "rev-vdW-DF2": [-0.24, 1.07, 1.9, 3.9, 5.2], "r²SCAN+rVV10": [-0.19, 1.06, 2.0, 4.0, 5.3], "optB88-vdW": [-0.29, 1.13, 1.3, 3.3, 4.8], "RPBE": [-0.46, 1.06, 2.0, 4.0, 5.3], "bonds_at_the_saddle": "C–C 2.01 Å", "log10_prefactor": 13.3}, {"step": "CHCHCHCHC* → CCHCHCHC* + H*", "times": "1/4", "rev-vdW-DF2": [-0.28, 0.38, 10.7, 11.3, 11.7], "r²SCAN+rVV10": [-0.33, 0.32, 11.4, 11.9, 12.2], "optB88-vdW": [-0.19, 0.41, 10.4, 11.0, 11.4], "RPBE": [-0.08, 0.38, 10.7, 11.3, 11.7], "bonds_at_the_saddle": "C–H 1.38 Å", "log10_prefactor": 14.6}, {"step": "CCHCHCHC* → CCHCHCC* + H*", "times": "1/4", "rev-vdW-DF2": [-0.01, 0.83, 5.9, 7.2, 8.1], "r²SCAN+rVV10": [-0.2, 0.75, 6.8, 7.9, 8.8], "optB88-vdW": [0.1, 0.96, 4.5, 6.0, 7.1], "RPBE": [-0.12, 0.91, 5.0, 6.5, 7.5], "bonds_at_the_saddle": "C–H 1.61 Å", "log10_prefactor": 14.5}, {"step": "(Cp)* + H* → CpH*", "times": "3/4", "values": "as above"}, {"step": "CpH* → CpH(g)", "times": "3/4", "values": "as above"}, {"step": "CH2CHCHCH2* → CH2CHCHCH2(g)", "values": "as above"}, {"step": "Ir* → Ir(s)", "values": "as above"}]}, "by_thermodynamics": {"about": "Each reactant's most favourable overall reaction by itself or with the film, whatever its rate, among the calculated solids and this network's gases, by rev-vdW-DF2's free energy at 300 °C.", "Ir(CH2CHCHCH2)Cp": {"reaction": "Ir(CH2CHCHCH2)Cp(g) → Ir(s) + 25/4 C(s) + 11/4 CH4(g)", "electronic energy, and free energy at 200, 300 and 400 °C with each gas at 1 bar, in eV": {"rev-vdW-DF2": [-5.25, -6.23, -6.42, -6.59], "r²SCAN+rVV10": [-5.4, -6.39, -6.57, -6.75], "optB88-vdW": [-5.38, -6.36, -6.55, -6.72], "RPBE": [-4.21, -5.2, -5.38, -5.56]}, "agreement": "The functionals agree on the sign at 300 °C, where they differ by up to 1.19 eV, or 19% of its mean size."}, "O2": {"reaction": "Ir(s) + O2(g) → IrO2(s)", "electronic energy, and free energy at 200, 300 and 400 °C with each gas at 1 bar, in eV": {"rev-vdW-DF2": [-2.81, -1.81, -1.61, -1.41], "r²SCAN+rVV10": [-2.98, -1.98, -1.78, -1.58], "optB88-vdW": [-3.06, -2.06, -1.87, -1.67], "RPBE": [-1.8, -0.8, -0.61, -0.41]}, "agreement": "The functionals agree on the sign at 300 °C, where they differ by up to 1.26 eV, or 86% of its mean size."}, "H2": "none"}, "decomposition_in_the_gas": {"method": "Single points in Gaussian bases in our DFT code, on PBE0-D3(BJ) structures, for the single steps that a search with the learned potential OrbMol-v2 found likeliest. Saddles have transition-state theory's rates, and bonds that break without one a ceiling, from rejoining at every collision. The rates are for 10 Pa of the vapour in 100 Pa of N2, and are forward ones alone, so less is lost where the products rejoin. Surfaces, chains and routes of several steps aren't counted, and can be far faster. Against 5 measured rates of silanes' and aluminium alkyls' eliminations at high pressure, the rates were off by a mean factor of 18.1 in ωB97M-V, 19.8 in PBE0-D3(BJ) and 86.0 in r²SCAN-D4. As free-energy barriers, in ωB97M-V, 8 differences between them of over 0.2 eV (0.68 on average) were 29% off, and 100% had the right sign. So ωB97M-V missed our pass mark (tenfold, with differences under 50% off and 85% right in sign). No transition metal's rate was checked, nor the slowing at low pressure. These rates aren't in the simulation.", "Ir(CH2CHCHCH2)Cp": {"fastest_at_400_°C": "Ir(CH2CHCHCH2)Cp → IrCp + CH2CHCHCH2", "log10 of a ceiling on the calculated channels' forward rate per second at 200, 300 and 400 °C": {"ωB97M-V": [-28.4, -20.1, -14.1], "PBE0-D3(BJ)": [-26.9, -19.2, -13.7], "r²SCAN-D4": [-26.0, -18.4, -13.0], "ωB97M(2)": [-28.5, -20.4, -14.8], "CCSD(T)": [-28.2, -20.2, -14.5]}}, "O2": {"fastest_at_400_°C": "O2 → 2 O", "log10 of a ceiling on the calculated channels' forward rate per second at 200, 300 and 400 °C": {"ωB97M-V": [-48.3, -38.7, -32.0], "PBE0-D3(BJ)": [-49.1, -39.4, -32.5], "r²SCAN-D4": [-51.4, -41.2, -34.1], "ωB97M(2)": [-47.9, -38.4, -31.7], "CCSD(T)": [-45.8, -36.6, -30.2]}}, "H2": {"fastest_at_400_°C": "H2 → 2 H", "log10 of a ceiling on the calculated channels' forward rate per second at 200, 300 and 400 °C": {"ωB97M-V": [-39.8, -31.6, -25.8], "PBE0-D3(BJ)": [-38.0, -30.1, -24.5], "r²SCAN-D4": [-39.4, -31.3, -25.6], "ωB97M(2)": [-39.8, -31.6, -25.8], "CCSD(T)": [-40.2, -31.9, -26.1]}}}}, "simulated_growth": {"about": "Simulated every 25 °C. Growth is the metal's atoms a nm² in the last cycle, and counts from 0.15. It's unlimited, as in chemical vapour deposition, if it's over 30 or if a dose of the precursor by itself still deposits over a quarter as much after 200 to 1,900 s of it, on the shared steps, which lack any traps or routes that this cycle's add. That deposit may then still be changing, by tenfold or more. What one reactant deposits otherwise is named at about that share, and etching is a net loss of the metal. Such rates assume an endless supply of gas. Self-limited growth needn't be saturated, since the cycle may clear the residues that stop a reactant by itself. A window is where growth is self-limited, the metal's share of the deposit is within 9 at.% of the film's, the precursor doesn't go on depositing with its residues, and no foreign solid is named. One is named only if it's favoured at the end of every dose (in unlimited growth, of the precursor's), among the elements and the incomplete set of compounds, nearly all binary, that were calculated. The face also has to hold over one atom a nm² of each of its foreign elements, even if only in whole ligands, so a solid may be favoured within a window too. Of several, the one that gains most for each of its atoms is named, though another may be more stable. Where the cycles swing, and no solid passes that test in all of them, one that passes it in over half of them is named. Wherever growth passed those tests as self-limited, up to five cycles were also run with the precursor's dose 100 times as long, and likewise with that of any co-reactant with Al or Zn. The precursor's part of a deposit is its metal, and that co-reactant's is all the rest. Unless that part was then under 4.5 atoms a nm², or under 7.5 times the usual growth, whole runs followed with the dose 10 and 100 times as long, and one that swings gives its mean. A rise from one length to the next is steep if each usual dose's length adds over 0.15 atoms a nm², and over a quarter of the usual growth. Growth doesn't count as self-limited where that part passes 45 atoms a nm² (80 for the precursor on a metal, with a co-reactant of Si or B, or with one of Al or Zn where the precursor alone deposits under 0.15) with or after a steep rise, even if it then levels off. Where the hundredfold dose gave under 45, but over 13.5 and over 22.5 times the usual growth, a dose 1,000 times as long was run too, which counts only if its own rise is steep. All those runs start from the clean face, which a longer dose can poison sooner, so a rise can be missed. The amounts are given up to 400 °C, and not for the further runs. All four functionals put every checked deposition from a halide, a carbonyl or RuO4 too far uphill, by about half of its enthalpy's mean size, so a lack of growth, or etching, may be false even where they agree.", "doubt": "In the model all sites are alike, and each fragment and top has the best place that was found, so on this face every site can act as the step's edge, and the terraces have no paths of their own. As the precursor lands, a ligand already lets go of much of its hold on the metal, so its binding includes that, and its first barriers aren't those of the whole molecule. Whether a search finds such a form is partly chance, and can make similar precursors' binding differ by over 2 eV. The precursor's carbon has no sink in the model's main runs, so any that stays shuts the face, and limits the growth by assumption. A lack of deposition by the precursor alone, or a window's upper end, is therefore no sign that it's stable. In the other limit, if its carbon can also become graphite with no barrier, which may be too easy, the precursor alone first goes on depositing at 375 °C in rev-vdW-DF2. Only bare C atoms and chains become graphite, so any other fragments can jam the face, and delay that by over 100 K. IrO2 or IrO3 leaves as fast as its vapour pressure in the model allows at 325 to 650 °C in rev-vdW-DF2; 500 to 650 °C in r²SCAN+rVV10; 325 to 650 °C in optB88-vdW. That rate is an upper bound, and the pressure can be several powers of ten off, so any etching, onset or end of growth there is unsure. Up to 400 °C the film is etched as IrO3 in only some functionals (400 °C in rev-vdW-DF2; 150 to 175 and 225 to 400 °C in RPBE), so that may be their error. At 150 °C that gas's vapour pressure is about 1e-13 Pa in rev-vdW-DF2, 1e-20 Pa in r²SCAN+rVV10, 1e-14 Pa in optB88-vdW and 1e4 Pa in RPBE.", "rev-vdW-DF2": {"outcomes": {"50 to 75 °C": "no growth of Ir, with solid C favoured", "100 to 200 °C": "no growth of Ir", "225 to 375 °C": "self-limited growth", "400 to 650 °C": "etching"}, "°C": [100, 150, 200, 250, 300, 350, 400], "Ir in a cycle": [0.0072, 0.046, 0, 11, 14, 9.2, -1.1], "Ir from the precursor alone, with no sink for its carbon": [0, 0.012, 0.007, 0, 0, 0, 0], "Ir from the precursor alone, if its residues can form solids, and its carbon graphite, with no barrier": [0, 0.012, 0.0073, 0, 0.016, 0.016, 7.2], "still_changing_in_the_last_cycle": "175 °C", "earlier_cycles_that_did_grow_where_the_last_doesn't,_if_ten_or_more": {"175 °C": 37, "200 °C": 21}, "where_the_layer_swings_from_cycle_to_cycle_so_that_the_last_ones'_mean_is_given": "250 °C", "C left in broken ligands by its first dose": [8.6, 8.6, 8.9, 16, 18, 18, 18], "at_200_°C_where_the_cycles_give_no_growth": {"left_on_each_nm2": {"H*": 4.2, "CCHCHC(C)O*": 3.6}, "most_limiting_step": "None was confirmed. Making Ir(CH2CHCHCH2)(Cp)* → Ir(Cp)* + CH2CHCHCH2* ten times faster both ways raises the growth a few cycles later from 0.0026 to 0.02, the most of 14 tried that pile up no residue, but that gain fades. Over the last 20 of 200 more cycles the mean growth is 0.00098 with that haste, and 0.0011 without. No other step was followed so long."}}, "r²SCAN+rVV10": {"outcomes": {"50 °C": "no growth of Ir, with solid C favoured", "75 to 250 °C": "no growth of Ir", "275 to 575 °C": "self-limited growth", "600 to 650 °C": "etching"}, "°C": [100, 150, 200, 250, 300, 350, 400], "Ir in a cycle": [0.024, 0.021, 0.033, 0, 3.8, 6.7, 4.4], "Ir from the precursor alone, with no sink for its carbon": [0, 0, 0.014, 0, 0, 0, 0], "Ir from the precursor alone, if its residues can form solids, and its carbon graphite, with no barrier": [0, 0, 0.015, 0, 0, 0.023, 5.1], "still_changing_in_the_last_cycle": "200 °C", "earlier_cycles_that_did_grow_where_the_last_doesn't,_if_ten_or_more": {"200 °C": 16, "225 °C": 14}, "C left in broken ligands by its first dose": [9.6, 9.7, 11, 14, 18, 18, 18], "at_250_°C_where_the_cycles_give_no_growth": {"left_on_each_nm2": {"H*": 5.4, "CCHCHC(C)O*": 3.6}, "most_limiting_step": "None was found within a few cycles, but making CCHCHCC* + O* → CCHCHC(C)O* ten times faster both ways helps later. Over the last 20 of 200 more cycles the mean growth is 0.00017 with that haste, and 3e-05 without. No other step was followed so long."}}, "optB88-vdW": {"outcomes": {"50 °C": "no growth of Ir, with solid C favoured", "75 to 150 °C": "no growth of Ir", "175 to 425 °C": "self-limited growth", "450 to 650 °C": "etching"}, "°C": [100, 150, 200, 250, 300, 350, 400], "Ir in a cycle": [0.032, 0.085, 4.5, 27, 24, 20, 9.8], "Ir from the precursor alone, with no sink for its carbon": [0, 0.029, 0.0081, 0, 0, 0, 0], "Ir from the precursor alone, if its residues can form solids, and its carbon graphite, with no barrier": [0, 0.029, 0.0088, 0.025, 0, 22, 16], "atoms a nm² in a cycle with longer doses of Ir(CH2CHCHCH2)Cp": {"175 °C": {"times as long": [1, 10, 100], "Ir": [0.66, 2.2, 0.15]}, "200 °C": {"times as long": [1, 10, 100], "Ir": [4.5, 13, 45]}}, "still_changing_in_the_last_cycle": "150 °C", "earlier_cycles_that_did_grow_where_the_last_doesn't,_if_ten_or_more": {"150 °C": 45}, "C left in broken ligands by its first dose": [8.3, 8.3, 8.7, 16, 18, 18, 18], "at_150_°C_where_the_cycles_give_no_growth": {"left_on_each_nm2": {"H*": 5.1, "CCHCHC(C)O*": 3.4, "Ir(cyclo[CCHCHCHCH])(CH2CHCHCH2)*": 0.11}, "most_limiting_step": "Ir(CH2CHCHCH2)(Cp)* → Ir(Cp)* + CH2CHCHCH2*, in the dose and purge of Ir(CH2CHCHCH2)Cp. Its barrier on the bare face is 0.17 eV. Made ten times faster both ways, it raises the growth a few cycles later from 0.082 to 0.73, the most of 11 tried that pile up no residue. Over the last 20 of 200 more cycles the mean growth is 0.34 with that haste, and 0.041 without."}}, "RPBE": {"outcomes": {"50 to 125 °C": "self-limited growth", "150 to 175 °C": "etching", "200 °C": "self-limited growth", "225 to 650 °C": "etching"}, "°C": [100, 150, 200, 250, 300, 350, 400], "Ir in a cycle": [2.4, -0.63, 0.93, -420, -4600, -12000, -23000], "Ir from the precursor alone, with no sink for its carbon": [0, 0.027, 0, 0, 0, 0, 0], "Ir from the precursor alone, if its residues can form solids, and its carbon graphite, with no barrier": [0, 0.027, 0, 0, 7.6, 8.9, 18], "still_changing_in_the_last_cycle": "75 to 175 °C", "C left in broken ligands by its first dose": [2.6, 3.1, 7.5, 13, 14, 16, 16]}, "rev-vdW-DF2, if every adsorbate crowds every other": {"50 °C": "no growth of Ir", "75 °C": "self-limited growth, with solid C favoured", "100 °C": "self-limited growth", "125 °C": "no growth of Ir, with solid C favoured", "150 to 175 °C": "no growth of Ir", "200 to 275 °C": "no growth of Ir, with solid C favoured", "300 to 325 °C": "self-limited growth, with solid C favoured", "350 to 375 °C": "self-limited growth", "400 to 650 °C": "etching"}}, "one_simulated_cycle": {"about": "Cycle 3 of rev-vdW-DF2's simulation at 300 °C, on each nm². Only the largest amounts are given.", "doses": [{"dose": "Ir(CH2CHCHCH2)Cp", "gases_given_off_less_taken_up": {"Ir(CH2CHCHCH2)Cp(g)": -14, "CpH(g)": 10, "CH2CHCHCH2(g)": 10, "H2(g)": 4.1, "CH2CHCCH(g)": 3.6, "C2H2(g)": 0.014}, "left_after_its_purge": {"CCHCHCC*": 3.5, "CCHC*": 0.17}}, {"dose": "O2", "gases_given_off_less_taken_up": {"O2(g)": -26, "CO2(g)": 18, "H2O(g)": 3.7, "CO(g)": 0.079, "IrO3(g)": 0.02}, "left_after_its_purge": {"IrO3*": 2.4, "IrO2*": 1.4, "O*": 1.2}}, {"dose": "H2", "gases_given_off_less_taken_up": {"H2(g)": -11, "H2O(g)": 11}, "left_after_its_purge": {}}]}, "simulated_window_up_to_400_°C": {"rev-vdW-DF2": "225 to 375 °C", "r²SCAN+rVV10": "275 to 400 °C", "optB88-vdW": "175 to 400 °C", "RPBE": "50 to 125 and 200 °C", "agreement": "All have one, but no temperature is in all of them.", "rev-vdW-DF2, if every adsorbate crowds every other": "100 and 350 to 375 °C", "what the precursor's own deposition leaves of each window if its carbon can also become graphite with no barrier": {"rev-vdW-DF2": "225 to 350 °C", "r²SCAN+rVV10": "275 to 375 °C", "optB88-vdW": "175 to 325 °C", "RPBE": "50 to 125 and 200 °C"}, "caveat": "Within rev-vdW-DF2's window, a long dose of the precursor by itself favours solid C. It might go on decomposing on that solid, which the model can't show, so a real window may end far lower.", "solids_within_a_cycle": "At 300 °C rev-vdW-DF2 favours solid C after Ir(CH2CHCHCH2)Cp, by 0.91 eV an atom; and IrO2 after O2, by 0.42 eV an atom. The model keeps such atoms on top, for another dose to remove, so a real film may be less pure, or that solid."}}